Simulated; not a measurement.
{"formula": "Y5Sb4P", "space_group": "I4/mmm", "property": "orbital make-up of the electronic states", "method": {"name": "r²SCAN+rVV10, with Löwdin's projections of the states", "program": "our DFT code", "known_error": "In our tests on 61 crystals, our DFT code and VASP agreed within 0.05 eV on a centre and 1 point on a share nine times in ten, but another choice of orbitals often changes a share by 10 to 60% of itself, and typically moves a centre by 0.1 eV, or by 0.3 for an early metal's d and 0.7 for a metal's p."}, "notes": ["Our DFT code projects the states on free atoms' orbitals, made orthogonal by Löwdin's method, and our own script averages over energy, so counts and shares are approximate.", "A shell's centre is the mean energy of the middle 80% of its filled states, over all its element's atoms, and its marks are the means around their 10% and 90% points. Its count includes its share of the bonds, so a formally empty shell has one too.", "Energies are from the Fermi level, and states are counted down to −17 eV. A shell may have gaps between its marks, so its centre is a mean and needn't be a level. Weight in a distant band can pull a mark far out, and the centre too.", "Densities of states are of both spins, and are converged to about 5%, except beside narrow peaks and in dips. Those at the Fermi level are averaged over about 0.1 eV, so beside a steep edge they take in its tail.", "The rest of the states lies in shells that aren't named, such as most elements' outer s, or in no orbital, as between the atoms. Most metals' empty p shells aren't projected on, so their neighbours' counts and shares take in part of that weight.", "The d shell of Y is wide enough to take in part of the neighbours' states, so its weight in the filled states and at the Fermi level can be too high.", "These states are calculated without spin–orbit coupling, which would split Sb 5p."], "values": {"filled_shells": {"Y 4d": {"electrons_per_atom": 2.0, "centre_eV": null, "lower_mark_eV": null, "upper_mark_eV": -1.1}, "Sb 5s": {"electrons_per_atom": 1.5, "centre_eV": -9.08, "lower_mark_eV": -9.6, "upper_mark_eV": -8.2}, "Sb 5p": {"electrons_per_atom": 3.9, "centre_eV": -2.22, "lower_mark_eV": -3.6, "upper_mark_eV": -1.1}, "P 3p": {"electrons_per_atom": 4.1, "centre_eV": -2.4, "lower_mark_eV": -3.6, "upper_mark_eV": -1.5}}, "states_at_the_fermi_level_per_eV_per_atom": 0.11, "mean_states_per_eV_per_atom_in_ranges_from_the_fermi_level": {"−1.5 to 0 eV": 0.39, "−0.3 to 0 eV": 0.11, "0 to 0.3 eV": 0.1, "0 to 1.5 eV": 0.25}, "shares_at_the_fermi_level_percent": {"Y 4d": 61, "Sb 5p": 31, "P 3p": 4, "the rest": 3}, "states_at_the_fermi_level_per_eV_per_atom_of_its_element": {"Y 4d": 0.13, "Sb 5s": 0.001, "Sb 5p": 0.084, "P 3p": 0.043}}, "structure": {"cell": {"a": 4.31, "c": 30.385}, "sites": [["Y", "2a", 0, 0, 0], ["Y", "4e", 0, 0, 0.2004], ["Y", "4e", 0, 0, 0.407], ["Sb", "4e", 0, 0, 0.0991], ["Sb", "4e", 0, 0, 0.3025], ["P", "2b", 0, 0, 0.5]], "relaxed_in": "r²SCAN+rVV10", "starting_structure": "a calculated one from the Alexandria database"}, "ground_state": {"method": "r²SCAN+rVV10", "program": "our DFT code", "energy_above_hull_meV_per_atom": 45, "magnetic_order": "none"}, "notes_on_the_results": {"notes": ["Part of Y 4d lies far down, among the s bands, which pull its lower mark down to −7.8 eV, and can pull its centre too, which comes out at −2.58 eV, so neither is given as a value.", "Within 1.5 eV of the Fermi level the density of states, per eV and atom and averaged over about 0.1 eV, is highest (1.07) at the lower end of that range. Within 1.5 eV of the Fermi level it is lowest (0.092) at +0.10 eV."]}, "run_times": {"this_property": ["Our DFT code, r²SCAN+rVV10 single point with density of states (10 atoms, 8×8×8 k-mesh, 15×15×15 k-mesh for the density of states): 35 s on 16 vCPUs (AMD EPYC)."]}}